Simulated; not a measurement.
{"material": "amorphous SiO₂/largely crystalline HfO₂ with an oxide layer of 50% Dy and 50% Gd", "family": "dipole layers between amorphous silica and largely crystalline hafnia", "design": {"dopant": "Dy", "codopant": "Gd", "share": 50}, "added_cations_1e14_per_cm2": {"Dy": 3.63, "Gd": 3.63}, "method": "Learned potentials made this structure. NEP89 quenched the two films, and PET-MAD relaxed them, and then, with every mass set to 25 u, melted the middle of the stack at 5000 K, held it at 3200 K for 4.5 ps, cooled it to 1400 K in 9 ps and then to 100 K, and relaxed it. r²SCAN in VASP at 420 eV (PAW, Γ point, dipole correction) then relaxed it for up to 12 steps, towards 0.12 eV/Å. Atoms tagged 0 stayed where the potentials put them, and those tagged 2 moved as one body. A threshold shift is the vacuum step of a blank, which is the same stack with a layer of HfO₂, less this stack's. The learned potential is poor for open 4f shells, so it melted Y in place of Dy, and only the DFT relaxation tells the two apart. There Dy is trivalent, with its 4f electrons held in the core, so their levels are left out of the gap. The learned potential is poor for open 4f shells, so it melted Y in place of Gd, and only the DFT relaxation tells the two apart. There Gd is trivalent, with its 4f electrons held in the core, so their levels are left out of the gap. Our DFT code has no PAW file of Eu, Gd or Yb with 4f in the core, so VASP calculated these cells. The undoped ones are our DFT code's.", "check_against_measurements": "This method missed its check: for six elements, differences between mean shifts were 0.32 V off, where 0.25 was allowed and predicting no change gives 0.44. That supports a large change's direction, and not its size. The other quantities are unchecked. Measured with Dy alone, in other stacks: about −0.25 V from a 1 nm cap, of which an unknown share reached the interface (Van Elshocht et al., Journal of Vacuum Science and Technology B 27, 209, 2009). Measured with Gd alone, in other stacks: about −0.35 V from a cap of unknown dose, though +0.11 V without the gate's silicon overlayer (Caraveo-Frescas et al., Applied Physics Letters, 2012).", "limits": "There is no silicon channel, gate metal or fixed charge, and the layer was put at the interface by hand. The potentials have no explicit long-range electrostatics. PET-MAD's energies favour large dipoles more than r²SCAN's do, so it probably exaggerates differences between layers. The slab's free faces can set its gap. The melt's height is fixed by an assumed volume for each oxide, which the added thickness mostly repeats.", "note": "This is one small glass. Its step scatters from glass to glass by 0.6 to 1.2 V, depending on the layer, so only the mean of many is a prediction. A state's shares are of its weight inside VASP's PAW spheres, and another division would give other shares.", "caution": "Some of these results are doubtful; see the notes after them.", "zero_of_the_shifts": "The blank only adds HfO₂ to HfO₂, which should shift nothing, yet its vacuum step lies 0.26 ± 0.05 V from that of the stack with no layer, for an unknown cause. So the zero of these shifts is unsure by about that much, and those from the blank were mostly more negative than the measured ones.", "threshold_shift_of_all_cells_V": {"mean": -0.397, "standard_error": 0.07, "cells": 128, "mean_from_the_stack_with_no_layer": -0.133}, "r2SCAN": {"vacuum_step_hafnia_less_silica_eV": -0.821, "slab_gap_eV": 3.649, "highest_filled_state_shares": {"Si": 0.0, "O": 0.85, "Hf": 0.06, "Gd": 0.04, "Dy": 0.05}, "lowest_empty_state_shares": {"Si": 0.0, "O": 0.14, "Hf": 0.86, "Gd": 0.0, "Dy": 0.0}, "threshold_shift_V": -1.2, "largest_force_left_eV_per_angstrom": 0.065, "dopants": {"Dy": {"effective_coordination_number": 5.37, "oxygen_bond_angstrom": 2.263, "share_of_its_oxygens_on_Si": 0.48, "share_of_its_oxygens_on_Hf": 0.52}, "Gd": {"effective_coordination_number": 5.75, "oxygen_bond_angstrom": 2.289, "share_of_its_oxygens_on_Si": 0.62, "share_of_its_oxygens_on_Hf": 0.38}}, "Si_O_Si_bridges": 40, "oxygens_on_one_Si": 16, "O_O_bonds": 0}, "structure_from_the_learned_potentials": {"cell_angstrom": [10.5, 10.5, 29.0], "elements": "Si O O Si O O Si O O O O O O O O O O O Si Si O Si O O O O Si Si O O Si O O Si Si O Si O Si Si O O O O Si Si O O O O O O O Si Si O O O Si Si Si O O Si O O O Si O O O Si O Hf Hf O Hf O O O Hf O O Hf O O O O O O Hf Hf Hf O O O O Hf O Hf Hf O O Hf Hf O O Hf O Hf Hf O Hf O Hf O Hf O O O O O Hf O O Hf O O O Hf O O O O O O O O O O O Hf O Hf O Gd O Gd Gd O O O Dy O O O O O Dy O Dy Gd O Dy", "tags": "11011001011100100110111101100100010001010000011110010010001101101000101011122212211221222112121122221112122112222112111122112212112121122122111211111111111111111111", "positions_angstrom": [[3.53, 9.587, 11.44], [3.632, 6.524, 9.898], [6.627, 9.704, 5.433], [1.161, 0.15, 12.73], [8.956, 6.317, 11.728], [6.718, 4.893, 7.627], [4.509, 2.993, 8.34], [5.883, 2.964, 9.277], [7.6, 8.615, 7.725], [1.493, 1.732, 13.134], [5.934, 7.192, 11.295], [3.503, 8.041, 11.876], [5.556, 5.339, 5.289], [1.045, 4.351, 5.95], [4.125, 9.845, 9.938], [8.348, 3.036, 8.29], [1.243, 9.675, 5.564], [7.652, 4.775, 10.12], [1.012, 3.288, 12.727], [0.204, 8.68, 6.34], [2.024, 10.205, 11.438], [5.057, 10.019, 14.02], [5.16, 0.983, 14.758], [10.118, 4.717, 9.83], [4.457, 6.346, 7.409], [4.819, 3.753, 14.494], [4.398, 6.764, 11.347], [7.862, 9.688, 6.51], [9.864, 2.401, 6.253], [1.836, 4.079, 13.846], [4.021, 10.445, 8.449], [7.293, 3.114, 5.842], [2.915, 6.08, 5.316], [0.356, 3.279, 9.813], [3.371, 5.82, 8.472], [4.822, 3.277, 6.76], [7.117, 3.914, 8.87], [9.895, 1.964, 10.189], [1.555, 5.878, 6.206], [9.01, 5.832, 10.249], [3.652, 4.265, 8.889], [3.831, 10.454, 5.329], [1.917, 5.953, 7.787], [3.85, 1.557, 8.539], [6.113, 4.17, 6.288], [5.311, 5.029, 13.638], [9.123, 7.085, 9.206], [9.896, 3.528, 12.948], [4.311, 10.414, 12.598], [1.891, 1.73, 6.182], [5.171, 9.845, 7.468], [7.882, 0.989, 11.542], [8.015, 0.734, 6.998], [0.844, 2.901, 6.686], [9.413, 7.497, 15.138], [9.223, 9.119, 5.832], [2.683, 10.059, 7.614], [0.941, 3.118, 8.3], [9.251, 0.57, 10.795], [9.148, 8.606, 8.663], [2.395, 0.167, 6.127], [4.28, 5.489, 12.404], [0.478, 7.296, 15.446], [8.362, 2.306, 6.819], [10.11, 0.145, 12.147], [4.749, 7.971, 5.41], [0.517, 7.113, 5.948], [4.431, 6.442, 5.795], [9.105, 9.811, 9.775], [0.293, 8.938, 7.947], [1.35, 3.37, 11.11], [5.069, 9.499, 5.869], [7.915, 9.584, 18.885], [9.017, 0.366, 17.833], [8.898, 3.75, 18.016], [3.578, 9.131, 21.891], [4.696, 7.382, 22.18], [6.06, 0.38, 23.652], [9.557, 5.682, 18.315], [3.577, 5.636, 21.892], [4.693, 0.381, 22.177], [10.188, 4.094, 16.177], [10.059, 3.796, 20.0], [7.359, 9.125, 23.281], [3.578, 2.133, 21.89], [2.002, 5.64, 18.094], [8.828, 5.628, 21.892], [6.105, 2.125, 21.694], [8.503, 0.375, 23.703], [7.656, 7.27, 20.152], [8.774, 7.647, 18.45], [2.11, 9.13, 23.285], [0.72, 5.486, 19.539], [3.254, 3.883, 23.704], [7.841, 2.395, 14.123], [10.19, 2.082, 17.985], [8.503, 3.874, 23.701], [4.693, 3.884, 22.178], [8.508, 7.377, 23.709], [7.356, 2.125, 23.278], [3.726, 0.202, 18.089], [5.167, 9.352, 17.768], [2.103, 3.706, 19.663], [2.108, 2.132, 23.28], [6.202, 5.829, 19.517], [0.812, 3.882, 23.654], [8.83, 9.125, 21.891], [1.068, 9.315, 19.503], [4.858, 3.914, 20.037], [9.947, 7.377, 22.183], [9.943, 3.877, 22.178], [0.859, 9.12, 21.7], [7.358, 5.626, 23.281], [10.204, 0.375, 20.039], [6.132, 8.884, 19.512], [3.26, 7.384, 23.711], [0.889, 2.114, 19.642], [7.33, 4.096, 19.312], [8.253, 0.501, 16.021], [7.566, 1.83, 18.241], [6.106, 9.123, 21.696], [6.066, 7.377, 23.654], [3.531, 4.16, 18.249], [0.076, 7.463, 19.914], [6.062, 3.88, 23.652], [2.108, 5.632, 23.284], [2.266, 0.658, 19.5], [0.855, 2.125, 21.696], [8.584, 7.863, 16.459], [8.828, 4.146, 14.821], [6.106, 5.627, 21.696], [2.841, 0.596, 16.395], [0.856, 5.626, 21.698], [6.719, 7.229, 18.04], [10.322, 9.266, 17.925], [3.254, 0.383, 23.702], [8.827, 2.124, 21.888], [2.517, 8.993, 18.199], [0.816, 7.376, 23.659], [0.812, 0.382, 23.653], [4.935, 5.479, 17.888], [6.077, 2.325, 19.548], [4.886, 7.364, 20.103], [9.944, 0.376, 22.178], [6.793, 4.694, 12.965], [7.334, 7.179, 12.947], [6.527, 9.42, 13.653], [1.643, 5.378, 15.782], [8.341, 0.081, 13.839], [9.019, 8.52, 13.941], [7.615, 3.927, 16.428], [4.799, 2.218, 17.936], [3.179, 2.28, 14.875], [5.2, 0.384, 19.946], [4.262, 9.008, 14.969], [8.768, 6.091, 14.541], [5.751, 6.374, 14.471], [2.775, 3.568, 16.537], [7.884, 3.153, 12.008], [1.27, 9.853, 14.071], [6.532, 2.068, 16.043], [2.149, 8.854, 15.807], [3.101, 6.894, 15.942], [5.137, 7.317, 16.371]]}, "structure_after_r2SCAN": {"cell_angstrom": [10.5, 10.5, 29.0], "elements": "Si O O Si O O Si O O O O O O O O O O O Si Si O Si O O O O Si Si O O Si O O Si Si O Si O Si Si O O O O Si Si O O O O O O O Si Si O O O Si Si Si O O Si O O O Si O O O Si O Hf Hf O Hf O O O Hf O O Hf O O O O O O Hf Hf Hf O O O O Hf O Hf Hf O O Hf Hf O O Hf O Hf Hf O Hf O Hf O Hf O O O O O Hf O O Hf O O O Hf O O O O O O O O O O O Hf O Hf O Gd O Gd Gd O O O Dy O O O O O Dy O Dy Gd O Dy", "tags": "11011001011100100110111101100100010001010000011110010010001101101000101011122212211221222112121122221112122112222112111122112212112121122122111211111111111111111111", "positions_angstrom": [[3.467, 9.608, 11.404], [3.558, 6.55, 9.883], [6.627, 9.704, 5.433], [1.09, 0.231, 12.659], [8.96, 6.371, 11.675], [6.718, 4.893, 7.627], [4.509, 2.993, 8.34], [5.885, 2.967, 9.27], [7.6, 8.615, 7.725], [1.463, 1.811, 13.029], [5.894, 7.238, 11.151], [3.488, 8.07, 11.873], [5.556, 5.339, 5.289], [1.045, 4.351, 5.95], [4.09, 9.819, 9.915], [8.348, 3.036, 8.29], [1.243, 9.675, 5.564], [7.645, 4.807, 10.096], [0.995, 3.365, 12.628], [0.204, 8.68, 6.34], [1.947, 10.195, 11.395], [5.004, 10.157, 13.904], [5.137, 1.127, 14.6], [10.093, 4.747, 9.767], [4.457, 6.346, 7.409], [4.865, 3.842, 14.467], [4.37, 6.803, 11.294], [7.862, 9.688, 6.51], [9.864, 2.401, 6.253], [1.849, 4.176, 13.701], [4.021, 10.445, 8.449], [7.293, 3.114, 5.842], [2.915, 6.08, 5.316], [0.335, 3.317, 9.778], [3.371, 5.82, 8.472], [4.822, 3.277, 6.76], [7.117, 3.914, 8.87], [9.871, 2.015, 10.143], [1.555, 5.878, 6.206], [9.007, 5.865, 10.207], [3.652, 4.265, 8.889], [3.831, 10.454, 5.329], [1.917, 5.953, 7.787], [3.85, 1.557, 8.539], [6.113, 4.17, 6.288], [5.332, 5.108, 13.58], [9.13, 7.098, 9.152], [9.883, 3.626, 12.835], [4.242, 10.522, 12.489], [1.891, 1.73, 6.182], [5.171, 9.845, 7.468], [7.808, 1.064, 11.424], [8.015, 0.734, 6.998], [0.844, 2.901, 6.686], [9.356, 7.679, 15.002], [9.223, 9.119, 5.832], [2.683, 10.059, 7.614], [0.941, 3.118, 8.3], [9.194, 0.632, 10.72], [9.148, 8.623, 8.643], [2.395, 0.167, 6.127], [4.3, 5.514, 12.336], [0.401, 7.481, 15.371], [8.362, 2.306, 6.819], [10.05, 0.253, 12.072], [4.749, 7.971, 5.41], [0.517, 7.113, 5.948], [4.431, 6.442, 5.795], [9.079, 9.853, 9.723], [0.293, 8.938, 7.947], [1.363, 3.433, 11.028], [5.069, 9.499, 5.869], [7.844, 9.81, 18.698], [8.945, 0.629, 17.713], [8.807, 4.002, 17.828], [3.464, 9.412, 21.652], [4.581, 7.663, 21.941], [5.946, 0.66, 23.413], [9.458, 5.94, 18.101], [3.462, 5.917, 21.652], [4.579, 0.662, 21.938], [10.094, 4.287, 16.008], [9.953, 4.07, 19.774], [7.244, 9.406, 23.042], [3.464, 2.414, 21.65], [1.912, 5.891, 17.902], [8.714, 5.909, 21.653], [5.99, 2.406, 21.455], [8.388, 0.656, 23.464], [7.548, 7.53, 19.947], [8.672, 7.896, 18.25], [1.996, 9.41, 23.046], [0.609, 5.764, 19.316], [3.14, 4.164, 23.465], [7.8, 2.534, 14.001], [10.101, 2.349, 17.788], [8.388, 4.155, 23.462], [4.578, 4.165, 21.938], [8.393, 7.658, 23.47], [7.241, 2.406, 23.039], [3.669, 0.448, 17.971], [5.087, 9.606, 17.588], [1.992, 3.98, 19.463], [1.993, 2.413, 23.041], [6.097, 6.092, 19.308], [0.697, 4.163, 23.414], [8.715, 9.406, 21.652], [0.958, 9.596, 19.307], [4.746, 4.188, 19.82], [9.832, 7.658, 21.944], [9.828, 4.158, 21.939], [0.744, 9.401, 21.461], [7.244, 5.907, 23.042], [10.08, 0.663, 19.812], [6.057, 9.135, 19.31], [3.145, 7.665, 23.472], [0.795, 2.396, 19.425], [7.211, 4.371, 19.09], [8.138, 0.714, 15.93], [7.502, 2.085, 18.116], [5.992, 9.404, 21.457], [5.952, 7.658, 23.415], [3.434, 4.437, 18.072], [-0.048, 7.739, 19.69], [5.947, 4.161, 23.413], [1.993, 5.913, 23.044], [2.14, 0.935, 19.287], [0.74, 2.406, 21.457], [8.483, 8.131, 16.269], [8.741, 4.317, 14.665], [5.991, 5.908, 21.456], [2.81, 0.805, 16.264], [0.741, 5.907, 21.459], [6.643, 7.478, 17.847], [10.276, 9.554, 17.697], [3.139, 0.664, 23.463], [8.713, 2.405, 21.649], [2.474, 9.23, 18.123], [0.702, 7.657, 23.42], [0.698, 0.662, 23.414], [4.842, 5.737, 17.692], [5.985, 2.614, 19.34], [4.793, 7.633, 19.881], [9.829, 0.657, 21.939], [6.829, 4.79, 12.929], [7.295, 7.303, 12.831], [6.46, 9.518, 13.54], [1.577, 5.554, 15.562], [8.276, 0.199, 13.786], [9.014, 8.648, 13.748], [7.531, 4.13, 16.245], [4.734, 2.464, 17.746], [3.142, 2.422, 14.776], [5.088, 0.659, 19.741], [4.175, 9.17, 14.838], [8.721, 6.259, 14.449], [5.716, 6.492, 14.36], [2.707, 3.758, 16.391], [7.867, 3.206, 11.929], [1.142, 9.982, 14.025], [6.437, 2.272, 15.902], [2.064, 9.026, 15.776], [3.055, 7.06, 15.78], [5.084, 7.527, 16.187]]}, "notes_on_the_results": {"known_limit": "Where our DFT code holds a lanthanide's 4f shell in the core, it uses pslibrary's PAW files with an added f projector. That projector was set by agreement with VASP, so a repeat in VASP isn't wholly independent. "}, "run_times": ["melt and quench of 2 cells with the learned potential PET-MAD, 64 runs (164 atoms): 2,118 to 5,476 s each on 4 vCPUs (AMD EPYC, Intel Xeon).", "r²SCAN relaxation in VASP, 128 runs (164 atoms): 1,031 to 5,583 s each on 16 vCPUs (AMD EPYC, Intel Xeon).", "HSE06 single point in VASP, 4 runs (164 atoms): 1,487 to 2,239 s each on 16 vCPUs (AMD EPYC)."]}